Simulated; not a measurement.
{"material": "amorphous Ge₄₃Te₅₇", "family": "selector and phase-change alloys", "design": {"base": "Ge", "second": "Te", "second_percent": 57, "third": null, "third_percent": 0, "fourth": null, "fourth_percent": 0}, "nominal_atomic_percent": {"Ge": 43.0, "Te": 57.0}, "method": "One cell of this glass, which learned potentials quenched from the melt and DFT then relaxed. One cell's values scatter about the glass's. The melts were cooled under a load, which was chosen to bring six trial glasses near their measured densities. So fast a quench leaves more disorder than a real glass has, and the composition may really crystallise or unmix. VASP then calculated the cells in r²SCAN+rVV10 at one k-point, without spin. A cell counts as relaxed if no force is over 0.15 eV/Å. A learned potential proposes how the ions follow a strain or a field, and directions in which it slides are pinned. That can leave one cell's modulus a fifth too high. The moduli are Voigt's averages, an upper bound. Neighbours are counted within 0.4 Å of the sum of their covalent radii but not across four-membered rings, and their means are over the atoms. The mean bond length averages each kind of bond's median. The formation energy is from the elements' crystals and molecules, whose runs had their own cutoff and k-meshes, with no correction. The electrons' responses are plain r²SCAN's. The spectrum is of independent electrons on a finer mesh, with the empty bands raised by HSE06's shift. Tauc's line is fitted where α is 100,000 to 400,000 per cm. The index is at 1550 nm, from that spectrum alone. The index leaves out the defects' absorption, below the Tauc gap or under 0.25 eV in r²SCAN. A nearly gapless cell's index can be a fifth from the others'.", "check_against_measurements": {"summary": "Against measurements on chalcogenide films and glasses, this method's mean error, and its root-mean-square error in a change, were: density 3% low and 4% (32 cases, and 1 with no value); Young's modulus 14% low and 20% (32 cases); index 7% high and 11% (18 cases); dielectric constant κ 4% high and 24% (8 cases, and 2 with no value); Tauc gap 22% low and 29% (27 cases). Over amorphous materials of all sorts, they were 1% high and 2% for 50 bond lengths, and 1% high and 13% for 53 coordination numbers. Between like materials the Tauc gap did no better than predicting no change. There were too few cases to judge dielectric constant κ. No formation energy or thermal conductivity was compared.", "properties": {"density": {"bar": "met", "least_change_taken_as_resolved": "10%"}, "Young's modulus": {"bar": "missed, with an error in a change of 20%, against a bar of 13% and 44% for predicting no change", "least_change_taken_as_resolved": "22%"}, "refractive index": {"bar": "missed, with an error in a change of 11%, against a bar of 3.5% and 22% for predicting no change", "least_change_taken_as_resolved": "13%"}, "mean bond length": {"bar": "missed, with an error in a change of 2.7% among films, against a bar of 2% and 22% for predicting no change", "least_change_taken_as_resolved": "4%"}, "mean coordination number": {"bar": "missed, with an error in a change of 13% (15% among films), against a bar of 10% and 69% for predicting no change", "least_change_taken_as_resolved": "17%"}}, "failed": {"Tauc gap, between like materials": "an error in a change of 29%, against a bar of 9% and 24% for predicting no change"}}, "atoms_in_the_cell": {"Ge": 43, "Te": 57}, "density_g_per_cm3": 5.42, "youngs_modulus_gpa": 25.444, "mean_coordination": 2.96, "mean_bond_length_angstrom": 2.706, "formation_energy_ev_per_atom": 0.062, "refractive_index": 4.793, "tauc_gap_ev": 0.448, "bulk_modulus_gpa": 19.655, "shear_modulus_gpa": 9.906, "hse06_gap_between_levels_at_gamma_ev": 0.593, "failures": ["It gave no response to a field. Its ε∞ was very uneven or far too large, as a level in the gap can make it, and is left out."], "structure_from_the_learned_potential": {"cubic_cell_side_angstrom": 14.535, "positions_angstrom": {"Ge": [[5.233, 7.466, 13.785], [5.539, 13.273, 8.529], [4.409, 8.104, 2.692], [2.184, 6.273, 5.688], [7.817, 6.6, 11.787], [4.249, 11.611, 11.663], [9.093, 4.09, 2.769], [10.064, 4.038, 12.962], [7.624, 1.454, 13.987], [0.636, 3.598, 3.261], [14.267, 10.945, 0.531], [10.729, 5.921, 3.696], [7.723, 10.441, 10.393], [9.655, 3.351, 7.832], [9.356, 14.162, 2.158], [11.7, 10.525, 11.232], [11.853, 11.628, 0.083], [3.769, 9.44, 8.019], [10.534, 9.449, 7.904], [1.04, 10.628, 12.911], [13.239, 12.507, 5.864], [5.576, 11.5, 4.637], [2.457, 7.619, 11.718], [8.211, 7.323, 1.691], [4.595, 2.919, 0.656], [6.566, 0.823, 5.705], [11.614, 7.139, 13.91], [7.271, 0.028, 3.44], [8.877, 10.75, 6.472], [2.113, 9.973, 6.117], [3.141, 1.873, 6.783], [7.798, 4.622, 8.826], [13.437, 3.05, 12.975], [1.242, 2.513, 1.113], [4.008, 5.734, 8.545], [2.724, 3.04, 11.867], [13.322, 2.695, 9.607], [12.415, 2.641, 5.67], [0.593, 6.985, 0.947], [7.755, 14.309, 7.61], [7.714, 7.5, 5.772], [13.036, 13.267, 3.476], [5.594, 3.84, 8.065]], "Te": [[10.357, 6.859, 6.152], [7.586, 3.925, 11.317], [1.843, 4.379, 7.547], [12.748, 1.338, 3.142], [0.275, 8.074, 5.745], [5.063, 1.211, 13.185], [11.604, 1.957, 11.456], [2.234, 4.439, 14.212], [5.665, 12.886, 2.316], [9.502, 13.258, 5.887], [13.611, 12.271, 11.698], [5.301, 3.176, 5.487], [10.4, 9.752, 13.396], [4.603, 1.733, 9.221], [7.107, 5.921, 3.634], [1.823, 7.759, 9.083], [14.093, 7.725, 13.079], [8.223, 13.251, 14.509], [2.878, 8.474, 0.44], [0.228, 4.342, 11.079], [7.989, 9.77, 4.216], [10.867, 11.972, 2.617], [12.148, 10.159, 5.819], [9.516, 2.667, 5.324], [13.209, 5.066, 4.351], [6.573, 10.733, 7.878], [10.788, 13.551, 13.202], [10.588, 1.756, 1.294], [4.41, 13.827, 5.926], [4.081, 5.353, 11.352], [0.599, 12.942, 1.971], [4.538, 7.318, 6.184], [6.485, 9.214, 0.959], [6.921, 2.193, 2.04], [12.374, 4.502, 0.297], [12.066, 4.423, 8.113], [0.681, 1.661, 5.019], [4.878, 9.014, 11.518], [1.242, 12.501, 6.266], [3.247, 10.402, 3.713], [7.49, 7.169, 9.092], [2.956, 12.058, 9.443], [2.909, 12.561, 13.622], [2.723, 5.211, 3.385], [8.155, 5.165, 0.208], [3.192, 1.239, 2.196], [9.173, 1.195, 9.253], [12.164, 14.324, 7.416], [6.594, 12.748, 11.344], [10.711, 8.141, 2.185], [12.655, 8.495, 9.861], [0.09, 0.662, 8.665], [0.364, 10.167, 9.452], [10.566, 6.277, 11.514], [13.983, 9.134, 2.345], [14.495, 0.957, 14.028], [10.068, 11.733, 9.566]]}}, "structure_relaxed_by_dft": {"cubic_cell_side_angstrom": 14.713, "positions_angstrom": {"Ge": [[5.012, 7.563, 13.985], [5.593, 13.392, 8.631], [4.406, 8.318, 2.692], [2.36, 6.324, 5.665], [7.707, 6.683, 12.002], [4.178, 11.772, 11.758], [9.127, 3.671, 2.13], [10.08, 4.187, 13.08], [7.687, 1.47, 14.132], [0.687, 3.588, 3.363], [14.418, 11.144, 0.568], [10.158, 5.335, 4.042], [7.784, 10.569, 10.514], [9.843, 3.559, 7.94], [9.546, 14.353, 2.001], [11.863, 10.706, 11.389], [12.041, 11.838, 0.108], [3.839, 9.36, 7.952], [10.726, 9.532, 8.134], [1.028, 10.783, 13.145], [13.446, 12.581, 6.051], [5.793, 11.552, 4.9], [2.372, 7.605, 11.665], [8.176, 7.231, 1.681], [4.684, 2.986, 0.55], [6.698, 0.887, 5.827], [11.797, 7.322, 14.122], [7.755, 14.645, 3.713], [8.997, 10.831, 6.641], [2.244, 10.04, 6.003], [3.124, 2.022, 6.842], [7.894, 4.723, 8.942], [13.538, 3.241, 13.18], [1.328, 2.507, 1.19], [4.235, 5.948, 8.727], [2.634, 3.118, 12.064], [13.424, 2.933, 9.705], [12.714, 2.77, 5.771], [0.503, 7.147, 1.091], [7.85, 14.547, 7.768], [8.006, 7.558, 6.018], [13.197, 13.366, 3.628], [5.645, 3.888, 8.227]], "Te": [[10.678, 7.066, 6.249], [7.682, 3.996, 11.441], [2.013, 4.561, 7.669], [12.924, 1.279, 3.345], [0.445, 8.092, 5.54], [5.182, 1.324, 13.165], [11.734, 2.171, 11.591], [2.267, 4.479, 14.445], [6.215, 12.889, 2.59], [9.41, 13.383, 5.917], [13.778, 12.448, 11.831], [5.388, 3.227, 5.655], [10.613, 9.942, 13.598], [4.496, 1.752, 9.248], [7.34, 5.95, 3.852], [1.699, 7.871, 9.032], [14.294, 7.794, 13.313], [8.399, 13.43, 14.504], [2.751, 8.681, 0.502], [0.21, 4.49, 11.263], [8.21, 9.691, 4.363], [11.004, 12.15, 2.61], [12.332, 10.26, 6.021], [9.704, 2.906, 5.418], [13.356, 4.983, 4.19], [6.625, 10.859, 7.986], [11.025, 13.723, 13.293], [10.807, 1.779, 1.069], [4.612, 13.974, 5.963], [4.072, 5.378, 11.46], [0.537, 13.152, 2.014], [4.678, 7.435, 6.112], [6.503, 9.206, 0.976], [6.98, 2.007, 2.097], [12.439, 4.709, 0.327], [12.213, 4.749, 8.187], [0.711, 1.51, 4.993], [4.743, 9.11, 11.692], [1.302, 12.557, 6.262], [3.459, 10.723, 3.685], [7.6, 7.29, 9.294], [2.931, 12.258, 9.494], [2.888, 12.754, 13.741], [2.889, 5.037, 3.48], [7.93, 5.109, 0.093], [3.337, 1.154, 2.085], [9.405, 1.316, 9.266], [12.437, 14.453, 7.625], [6.576, 12.851, 11.482], [10.655, 8.021, 1.941], [12.84, 8.694, 10.044], [0.015, 0.766, 8.929], [0.515, 10.36, 9.703], [10.494, 6.554, 11.838], [13.966, 9.333, 2.357], [14.617, 1.118, 14.227], [10.133, 11.882, 9.756]]}}, "run_times": ["melt and quench on a learned NEP in LAMMPS, and an anneal on PET-MAD-S 1.6, 6 runs (100 atoms): 816 to 1,167 s each on 4 vCPUs (Intel Xeon).", "r²SCAN+rVV10 relaxation in VASP, 4 runs (100 atoms): 527 to 2,730 s each on 16 vCPUs (AMD EPYC, Intel Xeon).", "r²SCAN response to a field in VASP, with no result: 60 s on 16 vCPUs (Intel Xeon).", "r²SCAN+rVV10 elastic constants in VASP, 4 runs (100 atoms): 691 to 1,778 s each on 16 vCPUs (AMD EPYC, Intel Xeon).", "HSE06 levels in VASP, 3 runs (100 atoms): 201 to 229 s each on 16 vCPUs (AMD EPYC, Intel Xeon).", "r²SCAN optical spectrum in VASP, 3 runs (100 atoms): 415 to 904 s each on 16 vCPUs (AMD EPYC).", "r²SCAN response to a field in VASP, 2 runs (100 atoms): 3,128 to 3,292 s each on 16 vCPUs (AMD EPYC).", "r²SCAN+rVV10 force constants in VASP, 2 runs (100 atoms): 483 to 620 s each on 16 vCPUs (AMD EPYC)."]}